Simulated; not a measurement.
{"subject": "Segregation of Al to the coincidence interface of Cu(111) with bcc Ta(110)", "series": ["Guests at the coincidence interface of Cu(111) with bcc Ta(110), in which the guest changes", "Al at the interfaces of Cu (fcc), in which the other material or the faces that meet changes"], "method": "Plane-wave PAW r²SCAN, at a cutoff of 450 eV, with no spin–orbit coupling, zero-point energy or entropy. The periodic cell has 138 sites and one guest for every 0.78 nm² of the interface, 8.8 Å from its images. Its size is fixed, and its second interface, whose atoms are held, is 14.7 Å away across the Cu. The learned potential PET-MAD proposed forms at the interface from 43 starts. r²SCAN relaxed 11 of those forms, mostly the likeliest to be lowest. The perfect crystal, in a cell of 108 sites, was searched likewise. The starts had the guest both on sites and in holes, and an atom that it replaces goes to the perfect crystal. A guest beside a vacancy wasn't tried, and a large one may lie lower there. Nor was it tried on the sites of the Ta or inside that, where it may lie lower. Relaxations ran to 0.015 eV/Å, looser than the program's default, on 5 k-points with a Gaussian smearing of 0.25 eV. Each energy is a single point on 31 k-points, at a smearing of 0.15 eV, with a search for lower electronic states, extrapolated to no smearing. In those the program solves a few k-points and interpolates to the rest, which isn't its default, and the search's trials take a coarser mesh. The other cells' meshes are about as dense. The other methods are such single points on r²SCAN's lowest structures, scaled to their own volume of Cu: PBEsol (360 eV, lengths × 0.9964) and RPBE (360 eV, lengths × 1.0269). Neighbours are an element's atoms up to 1.25 times as far as its nearest. A segregation energy is a form's energy less that of the guest's lowest form in the perfect crystal, so a negative one means that the interface binds it. Whether the guest would dissolve or precipitate isn't tested.", "known_errors": "In our tests on 6 cases at interfaces, twice the area moved the lowest segregation energy by 0.04 eV on average (8% of the mean size, and at most 0.11 eV), and the change in the work of separation by 0.07 eV on average (8% of the mean size, and at most 0.18 eV). Harder searches on other potentials found a form over 0.05 eV lower, in the bulk or at the interface, in none of 20 random cases, and on the faces in 4 of 20. None of those tests had a compound wire or SiO2. ", "lab_check": "Too few measurements could be compared to pass or fail our segregation energies at interfaces. Against the only one, a loosely measured enthalpy at Al's interface with Al₂O₃, r²SCAN bound the guest too weakly, by 57% of the measured size.", "clean_interface": {"method": "r²SCAN", "surface_cells_of_wire_and_partner": [14, 10], "angle_between_their_shortest_lattice_vectors_deg": 10.2, "wire_strain_percent": 0, "partner_principal_strains_percent": [3.1, -2.7], "wire_thickness_A": 14.7, "partner_thickness_A": 9.2, "wire_atoms_in_a_full_layer": 14, "wire_atoms_added_at_the_interface": 0, "wires_outer_layers": [{"atoms": 14, "spacing_from_the_partners_first_layer_A": 2.31}], "pairs_across_the_interface": {"Cu-Ta": {"shortest_A": 2.53, "within_3.62_A": {"pairs_per_nm2": 58.1, "mean_A": 2.99}}}, "work_of_separation_J_m2": 3.49, "work_of_parting_one_layer_within_the_wire_J_m2": 3.08, "found_by": "learned potentials' searches over translations and the number of the wire's atoms, with the lowest forms relaxed in r²SCAN. The orientation and termination were chosen, and the interface was kept sharp."}, "in_the_perfect_crystal": [{"form": "in place of Cu", "r²SCAN": {"site_without_the_guest": {"neighbours": "12 Cu at a mean 2.53 Å", "Voronoi_volume_A3": 11.4}, "guest_to_neighbours_A": {"Cu": [2.54, 2.54, 2.54, 2.54, 2.54, 2.54, 2.54, 2.54, 2.54, 2.54, 2.55, 2.55]}, "guest_Voronoi_volume_A3": 11.7, "largest_move_of_the_host_A": 0.02, "guest_Bader_charge_e": 1.75}}], "at_the_interface": [{"form": "in place of Cu, 1.0 Å from the plane", "such_places_per_nm2": 1.29, "r²SCAN": {"site_without_the_guest": {"neighbours": "9 Cu at a mean 2.60 Å and 4 Ta at a mean 2.97 Å", "Voronoi_volume_A3": 13.2}, "guest_to_neighbours_A": {"Cu": [2.5, 2.51, 2.51, 2.52, 2.59, 2.61, 2.67, 2.68, 2.8], "Ta": [2.73, 3.01, 3.09, 3.28]}, "guest_Voronoi_volume_A3": 13.4, "largest_move_of_the_host_A": 0.09, "guest_Bader_charge_e": 1.3, "segregation_energy_eV": -0.1}}, {"form": "in place of Cu, 1.0 Å from the plane (the roomiest site)", "such_places_per_nm2": 1.29, "r²SCAN": {"site_without_the_guest": {"neighbours": "9 Cu at a mean 2.60 Å and 4 Ta at a mean 2.98 Å", "Voronoi_volume_A3": 13.2}, "guest_to_neighbours_A": {"Cu": [2.5, 2.51, 2.53, 2.54, 2.59, 2.62, 2.65, 2.65, 2.78], "Ta": [2.74, 3.0, 3.1, 3.25]}, "guest_Voronoi_volume_A3": 13.4, "largest_move_of_the_host_A": 0.12, "guest_Bader_charge_e": 1.31, "segregation_energy_eV": -0.1}}, {"form": "in place of Cu, 1.0 Å from the plane", "such_places_per_nm2": 1.29, "r²SCAN": {"site_without_the_guest": {"neighbours": "9 Cu at a mean 2.58 Å and 3 Ta at a mean 2.84 Å", "Voronoi_volume_A3": 12.9}, "guest_to_neighbours_A": {"Cu": [2.49, 2.5, 2.5, 2.52, 2.52, 2.58, 2.63, 2.73, 2.8], "Ta": [2.77, 2.91, 3.04]}, "guest_Voronoi_volume_A3": 13.2, "largest_move_of_the_host_A": 0.08, "guest_Bader_charge_e": 1.32, "segregation_energy_eV": -0.1}}, {"form": "in place of Cu, 1.0 Å from the plane", "such_places_per_nm2": 1.29, "r²SCAN": {"site_without_the_guest": {"neighbours": "9 Cu at a mean 2.58 Å and 3 Ta at a mean 2.84 Å", "Voronoi_volume_A3": 13.0}, "guest_to_neighbours_A": {"Cu": [2.5, 2.5, 2.51, 2.53, 2.53, 2.6, 2.61, 2.72, 2.81], "Ta": [2.77, 2.92, 3.02]}, "guest_Voronoi_volume_A3": 13.3, "largest_move_of_the_host_A": 0.13, "guest_Bader_charge_e": 1.3, "segregation_energy_eV": -0.09}}, {"form": "in place of Cu, 3.1 Å from the plane", "such_places_per_nm2": 1.29, "r²SCAN": {"site_without_the_guest": {"neighbours": "12 Cu at a mean 2.56 Å", "Voronoi_volume_A3": 11.8}, "guest_to_neighbours_A": {"Cu": [2.5, 2.51, 2.53, 2.54, 2.55, 2.55, 2.58, 2.61, 2.62, 2.62, 2.64, 2.66]}, "guest_Voronoi_volume_A3": 12.1, "largest_move_of_the_host_A": 0.05, "guest_Bader_charge_e": 1.63, "segregation_energy_eV": -0.08}}, {"form": "in place of Cu, 3.2 Å from the plane", "such_places_per_nm2": 1.29, "r²SCAN": {"site_without_the_guest": {"neighbours": "12 Cu at a mean 2.56 Å", "Voronoi_volume_A3": 11.8}, "guest_to_neighbours_A": {"Cu": [2.51, 2.52, 2.53, 2.54, 2.55, 2.56, 2.57, 2.58, 2.6, 2.62, 2.66, 2.68]}, "guest_Voronoi_volume_A3": 12.1, "largest_move_of_the_host_A": 0.11, "guest_Bader_charge_e": 1.63, "segregation_energy_eV": -0.07}}, {"form": "in place of Cu, 3.4 Å from the plane (the tightest site)", "such_places_per_nm2": 1.29, "r²SCAN": {"site_without_the_guest": {"neighbours": "12 Cu at a mean 2.52 Å", "Voronoi_volume_A3": 11.2}, "guest_to_neighbours_A": {"Cu": [2.47, 2.49, 2.5, 2.5, 2.5, 2.54, 2.54, 2.55, 2.55, 2.56, 2.57, 2.62]}, "guest_Voronoi_volume_A3": 11.5, "largest_move_of_the_host_A": 0.1, "guest_Bader_charge_e": 1.79, "segregation_energy_eV": 0.06}}], "lowest_form": {"segregation_energy_eV": {"r²SCAN": -0.1, "PBEsol": -0.04, "RPBE": -0.08}, "agreement": "In r²SCAN and RPBE the interface binds the guest. In PBEsol the value is within 0.05 eV of zero. They span 0.06 eV, or 60% of the largest."}, "cohesion": {"method": "The cell is parted between its two materials by 13 Å of vacuum, with a dipole correction, and relaxed. The change in the work of separation is the guest's energy on the faces less that in its lowest form at the interface (Rice and Wang's measure), so a positive one strengthens it and a negative one embrittles it. This is ideal brittle parting, with no plasticity, and it matters only as far as the guest gathers there. r²SCAN relaxed 3 of the potential's forms on the faces. The two materials stay joined at the cell's second interface.", "lab_check": "This sort missed its lab check, of the sign of a guest's effect on adhesion. With the guest in the lowest form that counted on either face, r²SCAN (in some cases r²SCAN+rVV10) had the right sign in 12 of 13 cases where it lowers a measured adhesion, and in 6 of 11 where it raises one (3 of 11 before we found values on oxides' faces unsound, and stopped counting them). With the guest kept on the wire's face those were 9 of 13 and 9 of 11. Most of the measurements are loose, and a bare face can be far more reactive than a real one.", "doubts": ["Some of these results are doubtful; see the notes after them."], "with_the_guest_on_the_face_of_the_wire": {"form": "in place of Cu, 0.1 Å beyond the outermost plane of the face of Cu", "r²SCAN": {"site_without_the_guest": {"neighbours": "9 Cu at a mean 2.52 Å"}, "guest_to_neighbours_A": {"Cu": [2.54, 2.54, 2.54, 2.54, 2.54, 2.54, 2.63, 2.63, 2.64]}, "largest_move_of_the_host_A": 0.05, "guest_Bader_charge_e": 1.37, "change_in_work_function_eV": 0.01, "segregation_energy_eV": -0.15}, "change_in_work_of_separation_eV_per_guest": {"r²SCAN": -0.05, "PBEsol": -0.11, "RPBE": 0.09}, "at_this_coverage": {"r²SCAN": {"J_m2": -0.01, "percent_of_the_clean_work": -0.3}}, "agreement": "The methods disagree on the sign. In PBEsol it lowers the work of separation of the interface. In RPBE it raises the work of separation of the interface. In r²SCAN the value is within 0.05 eV of zero. They span 0.20 eV, or 182% of the largest."}, "with_the_guest_on_the_face_of_the_other_material": {"form": "added, 1.9 Å beyond the outermost plane of the face of Ta", "r²SCAN": {"guest_to_neighbours_A": {"Ta": [2.63, 2.63, 2.9, 2.91]}, "largest_move_of_the_host_A": 0.12, "guest_Bader_charge_e": 0.12, "change_in_work_function_eV": -0.31, "segregation_energy_eV": 0.68}, "change_in_work_of_separation_eV_per_guest": {"r²SCAN": 0.79, "PBEsol": 0.83}, "at_this_coverage": {"r²SCAN": {"J_m2": 0.16, "percent_of_the_clean_work": 4.7}}}, "notes_on_the_results": {"doubts": ["The clean Cu parts more easily within itself, so this isn't where the joint would break, and its own atoms may also gain by staying on the other face."]}}, "structure": {"about": "The lowest form at the interface, relaxed in r²SCAN, in Å, from the guest outwards. The interface is normal to z.", "cell": [[7.585, 4.379, 0.0], [-2.528, 8.758, 0.0], [0.913, 1.747, 23.986]], "atoms": "Al 0.00 0.00 0.00; Cu 1.20 2.19 0.04; Cu 1.14 0.66 -2.14; Cu -1.23 -2.19 0.01; Cu 2.51 -0.19 -0.15; Cu -1.63 2.02 0.04; Cu -1.44 0.61 -2.08; Cu 1.24 -2.34 -0.33; Cu -0.14 -1.52 -2.20; Ta -1.39 -0.29 2.33; Cu -2.79 -0.18 0.06; Ta 1.90 0.61 2.25; Ta 0.86 -2.02 2.17; Ta -0.32 2.35 2.27; Cu -0.18 2.79 -2.10; Cu 2.42 -1.54 -2.31; Cu -2.69 -1.55 -2.10; Cu 3.66 2.01 -0.03; Cu -0.28 4.18 -0.05; Cu 2.38 2.85 -2.11; Cu 3.64 -2.31 -0.14; Cu 3.66 0.66 -2.21; Ta -2.41 -2.91 2.24; Cu -0.20 1.36 -4.19; Cu -0.14 -4.40 -0.35; Cu 1.09 -0.80 -4.27; Cu -2.69 2.81 -2.24; Ta -3.64 1.42 2.24; Cu -1.46 -0.82 -4.21; Cu -3.96 0.65 -2.13; Cu -1.42 -3.68 -2.26; Cu 1.14 -3.75 -2.33; Ta 0.28 0.15 4.57; Cu -4.03 2.23 -0.17; Ta 4.21 -1.15 2.19; Ta 2.93 3.21 2.26; Cu 2.33 4.39 -0.04; Cu 2.34 1.38 -4.22; Cu -2.57 -4.38 -0.11; Ta -0.12 -4.71 2.17; Ta -0.73 -2.49 4.50; Cu -2.71 1.36 -4.23; Cu -0.16 -2.99 -4.30; Ta -1.99 1.91 4.55; Ta 2.55 -1.59 4.48; Ta 1.29 2.78 4.56; Ta 0.69 4.99 2.23; Ta -3.01 -0.73 4.58; Cu 1.08 5.00 -2.17; Cu 1.08 3.55 -4.20; Cu 3.64 -0.79 -4.31; Cu -1.42 3.54 -4.29; Cu 2.38 -3.00 -4.32; Cu -3.98 -0.82 -4.19; Ta 3.57 1.03 4.53; Cu -2.70 -2.99 -4.27; Cu -0.21 -0.09 -6.28; Ta -0.98 4.54 4.49; Cu 1.05 2.10 -6.27; Cu 2.34 -0.08 -6.31; Cu -1.46 2.10 -6.32; Cu 1.09 -2.27 -6.35; Cu -2.74 -0.09 -6.28; Cu -2.70 -5.89 -2.23; Cu -1.46 -2.27 -6.31; Cu -1.42 -5.18 -4.29; Ta -1.36 -0.28 6.88; Ta -1.74 -5.12 4.49; Ta 1.93 0.58 6.85; Ta 0.92 -2.04 6.81; Ta -0.34 2.35 6.88; Ta 2.30 5.40 4.53; Cu 2.36 5.76 -4.24; Cu 3.63 -2.26 -6.36; Cu -0.18 4.30 -6.35; Cu -3.98 2.12 -6.32; Cu -0.17 -4.45 -6.36; Cu -4.00 -2.28 -6.28; Ta -2.36 -2.91 6.83; Ta -3.63 1.46 6.86; Cu 2.33 4.30 -6.28; Ta 4.21 -1.16 6.81; Ta 2.95 3.21 6.89; Cu -2.70 -4.45 -6.35; Ta -0.09 -4.67 6.81; Cu 1.03 0.63 -8.32; Ta 0.67 4.97 6.83; Cu -0.21 -1.56 -8.36; Cu -1.49 0.64 -8.35; Cu 2.34 -1.54 -8.41; Cu -0.21 2.84 -8.39; Cu -2.75 -1.56 -8.33; Cu 2.29 2.84 -8.31; Cu 3.58 0.64 -8.36; Ta 0.32 0.14 9.14; Cu 1.07 -3.72 -8.43; Cu -4.01 0.67 -8.34; Cu -2.73 2.86 -8.41; Cu -1.45 -3.73 -8.42; Ta -0.70 -2.48 9.09; Ta 2.58 -1.60 9.10; Ta -1.99 1.94 9.19; Ta 1.30 2.77 9.17; Ta -2.96 -0.74 9.20; Ta 3.61 1.00 9.14; Cu 1.07 5.04 -8.43; Ta -0.98 4.57 9.12; Cu 1.02 -0.83 -10.41; Cu -0.21 1.35 -10.40; Cu -1.49 -0.86 -10.36; Ta -1.75 -5.10 9.09; Cu 2.26 1.37 -10.32; Cu -2.71 -5.90 -8.45; Ta 2.29 5.40 9.13; Cu -2.76 1.40 -10.41; Cu -0.23 -3.00 -10.51; Cu -4.04 -0.79 -10.31; Cu 1.06 3.59 -10.46; Cu 3.54 -0.82 -10.50; Cu 2.30 -3.01 -10.52; Cu -1.48 3.57 -10.50; Cu -2.77 -3.04 -10.41; Cu -0.76 -0.63 11.40; Cu 1.90 -0.43 11.41; Cu 0.59 1.59 11.50; Cu 0.78 -2.62 11.32; Cu -2.05 -2.80 11.31; Cu -1.48 -5.16 -10.58; Cu -5.26 1.42 -10.54; Cu -1.84 1.59 11.69; Cu 3.07 1.77 11.54; Cu -0.50 3.74 11.51; Cu -3.21 -0.48 11.71; Cu 4.38 -0.61 11.33; Cu -4.23 1.76 11.39; Cu 1.97 3.90 11.49; Cu -2.93 3.94 11.31; Cu 0.71 5.95 11.39"}, "run_times": ["relaxations with the learned potential PET-MAD, which propose the guest's sites, 3 runs (108 to 138 atoms): 80 to 230 s each on 16 vCPUs (AMD EPYC, Intel Xeon).", "r²SCAN relaxation, 17 runs (108 to 138 atoms): 95 to 647 s each on 8 vCPUs (AMD EPYC).", "r²SCAN single point, with a search for lower electronic states, in the DFT code (108 atoms): 354 s on 16 vCPUs (AMD EPYC).", "r²SCAN single point, with a search for lower electronic states, in the DFT code, 8 runs (108 to 139 atoms): 31 to 110 s each on one H200.", "PBEsol stresses of the perfect crystal, for its lattice, in the DFT code (1 atoms): 4 s on 16 vCPUs (AMD EPYC).", "PBEsol single point, with a search for lower electronic states, in the DFT code, 2 runs (108 atoms): 319 to 424 s each on 8 vCPUs (AMD EPYC).", "RPBE stresses of the perfect crystal, for its lattice, in the DFT code (1 atoms): 5 s on 16 vCPUs (AMD EPYC).", "RPBE single point, with a search for lower electronic states, in the DFT code, 2 runs (108 atoms): 466 to 614 s each on 8 vCPUs (AMD EPYC).", "r²SCAN single point, with a search for lower electronic states, in the DFT code, 4 runs (138 atoms): 61 to 87 s each on one H100.", "PBEsol single point, with a search for lower electronic states, in the DFT code, 2 runs (138 to 139 atoms): 27 to 40 s each on one H200.", "PBEsol single point, with a search for lower electronic states, in the DFT code, 3 runs (138 atoms): 29 to 39 s each on one H100.", "RPBE single point, with a search for lower electronic states, in the DFT code, 2 runs (138 atoms): 28 to 31 s each on one H100.", "r²SCAN relaxation, 3 runs (138 to 139 atoms): 17 to 21 s each on one H200.", "r²SCAN relaxation, 2 runs (138 atoms): 14 to 16 s each on one H100.", "RPBE single point, with a search for lower electronic states, in the DFT code, 3 runs (138 to 139 atoms): 34 to 52 s each on one H200."]}